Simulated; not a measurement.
{"material": "amorphous Al₀.₆Ca₀.₄O₁.₃ on GaN", "family": "amorphous insulators on GaN and silicon carbide", "design": {"channel": "GaN", "host": "Al", "guest": "Ca", "share": 0.4, "nitrogen": 0}, "what": "one periodic stack of amorphous Al₀.₆Ca₀.₄O₁.₃ and GaN(0001), with two interfaces", "formula": "Al32Ca21Ga120H18N120O78", "method": "Quenched from the melt with the learned potential PET-MAD, and partly relaxed in r²SCAN with the channel's inner planes held. The barriers use this stack's line-up, HSE06 edges for the channel, and dielectric-dependent PBE0 edges for the vibrating glass. The channel is two mirrored halves, whose backs are capped with hydrogen and face each other across a gap.", "check_against_measurements": {"summary": "Barriers for holes were compared with 18 photoemission values from three groups, mostly of simple oxides on GaN. A change of insulator within one group's values was 0.63 eV off, against 1.03 eV for predicting no change, but among the metal oxides alone it was hardly better than predicting no change. Barriers for electrons failed the same check (1.6 eV off, no better than no change), and oxynitrides, the interface's own dipole and the other properties are unchecked.", "properties": {"barrier for holes": {"bar": "missed, with an error in a change of 0.63 eV, where 0.5 was allowed and predicting no change gives 1.03", "least_change_taken_as_resolved": "0.65 eV"}}, "failed": {"barrier for electrons": "an error in a change of 1.63 eV, against a bar of 0.50 and 1.60 for predicting no change"}}, "known_limit": "Against 12 measured cases on GaN and SiC, ten of this method's conduction edges were within about 0.8 eV, as often high as low. MgO's was about 3 eV too low, and that of an oxide of Al and Ti 1.5 eV too high. So a change in the barrier for electrons between insulators was no better than predicting none.", "caveats": ["By our own rule, a cell is partly crystallised if its cations' strongest Bragg peak is over half a perfect crystal's. Glassy ones have 0.15 to 0.4 of it, and some lie between.", "The hybrid's gaps of these glasses can miss those of real films by about 2 eV either way. Silica's is 9.9 eV against a measured 8.9 (Afanas'ev and Stesmans, 2000), and MgO's barriers on GaN are 2.3 eV for holes and 0.1 for electrons, against a measured 1.2 and 2.8 (Supardan and colleagues, 2019)."], "against_photoemission": "This very pair wasn't compared. In the check's Al₂O₃ on GaN, the insulator's conduction edge over the channel's valence edge is 0.13 eV above the median of 3 series of measurements (whose values span 0.8 eV), and the barrier for holes is within 0.1 eV of the median of 2 series of measurements (whose values span 0.8 eV). In the check's Al₀.₆₄Ti₀.₃₆O₁.₆₈ on GaN, the insulator's conduction edge over the channel's valence edge is 1.55 eV above one group's measured value, and the barrier for holes is 0.66 eV above one group's measured value. This design may miss by another amount.", "quench_ps": 13.8, "partly_crystallised": false, "strongest_bragg_peak_of_the_cations": 0.216, "barriers_ev": {"electrons": 2.234, "holes": 1.129}, "r2scan_gap_at_one_k_point_ev": 2.003, "largest_force_left_ev_angstrom": 0.073, "structure_from_learned_potential": {"lattice_angstrom": [[9.567, 5.524, 0.0], [-9.567, 5.524, 0.0], [0.0, 0.0, 47.76]], "sites_fractional": [["Ga", 0.995, 0.493, 0.5898], ["Ga", 0.1646, 0.8384, 0.5873], ["Ga", 1.0, 0.0045, 0.5856], ["Ga", 0.1735, 0.3404, 0.5878], ["Ga", 0.3341, 0.6717, 0.5862], ["Ga", 0.3334, 0.1708, 0.5854], ["Ga", 0.5002, 0.5036, 0.587], ["Ga", 0.6657, 0.838, 0.5873], ["Ga", 0.4998, 0.9987, 0.5863], ["Ga", 0.6642, 0.3336, 0.5868], ["Ga", 0.841, 0.6709, 0.5883], ["Ga", 0.8363, 0.167, 0.5887], ["N", 0.1616, 0.6668, 0.5761], ["N", 0.3339, 0.0024, 0.5734], ["N", 0.1672, 0.1708, 0.5738], ["N", 0.3372, 0.5066, 0.573], ["N", 0.5009, 0.835, 0.5727], ["N", 0.4998, 0.3379, 0.5731], ["N", 0.6713, 0.6709, 0.5761], ["N", 0.8317, 0.001, 0.5733], ["N", 0.6685, 0.1673, 0.5748], ["N", 0.8331, 0.5011, 0.5746], ["N", 0.0, 0.8369, 0.5731], ["N", 0.0023, 0.3336, 0.5747], ["Ga", 0.1653, 0.6662, 0.5339], ["Ga", 0.3334, 0.0, 0.5328], ["Ga", 0.1667, 0.1675, 0.5328], ["Ga", 0.3338, 0.5005, 0.5327], ["Ga", 0.5003, 0.8334, 0.5324], ["Ga", 0.5003, 0.3342, 0.5326], ["Ga", 0.6677, 0.6674, 0.5338], ["Ga", 0.8328, 0.0004, 0.5328], ["Ga", 0.6674, 0.1666, 0.5334], ["Ga", 0.8338, 0.5004, 0.5335], ["Ga", 0.9999, 0.8335, 0.5327], ["Ga", 0.0002, 0.3334, 0.5337], ["N", 0.0, 0.5, 0.5197], ["N", 0.1667, 0.8333, 0.5197], ["N", 0.0, 0.0, 0.5197], ["N", 0.1667, 0.3333, 0.5197], ["N", 0.3333, 0.6667, 0.5197], ["N", 0.3333, 0.1667, 0.5197], ["N", 0.5, 0.5, 0.5197], ["N", 0.6667, 0.8333, 0.5197], ["N", 0.5, 0.0, 0.5197], ["N", 0.6667, 0.3333, 0.5197], ["N", 0.8333, 0.6667, 0.5197], ["N", 0.8333, 0.1667, 0.5197], ["Ga", 0.0, 0.5, 0.4787], ["Ga", 0.1667, 0.8333, 0.4787], ["Ga", 0.0, 0.0, 0.4787], ["Ga", 0.1667, 0.3333, 0.4787], ["Ga", 0.3333, 0.6667, 0.4787], ["Ga", 0.3333, 0.1667, 0.4787], ["Ga", 0.5, 0.5, 0.4787], ["Ga", 0.6667, 0.8333, 0.4787], ["Ga", 0.5, 0.0, 0.4787], ["Ga", 0.6667, 0.3333, 0.4787], ["Ga", 0.8333, 0.6667, 0.4787], ["Ga", 0.8333, 0.1667, 0.4787], ["N", 0.1667, 0.6667, 0.4653], ["N", 0.3333, 1.0, 0.4653], ["N", 0.1667, 0.1667, 0.4653], ["N", 0.3333, 0.5, 0.4653], ["N", 0.5, 0.8333, 0.4653], ["N", 0.5, 0.3333, 0.4653], ["N", 0.6667, 0.6667, 0.4653], ["N", 0.8333, 1.0, 0.4653], ["N", 0.6667, 0.1667, 0.4653], ["N", 0.8333, 0.5, 0.4653], ["N", 0.0, 0.8333, 0.4653], ["N", 1.0, 0.3333, 0.4653], ["Ga", 0.1667, 0.6667, 0.4243], ["Ga", 0.3333, 1.0, 0.4243], ["Ga", 0.1667, 0.1667, 0.4243], ["Ga", 0.3333, 0.5, 0.4243], ["Ga", 0.5, 0.8333, 0.4243], ["Ga", 0.5, 0.3333, 0.4243], ["Ga", 0.6667, 0.6667, 0.4243], ["Ga", 0.8333, 1.0, 0.4243], ["Ga", 0.6667, 0.1667, 0.4243], ["Ga", 0.8333, 0.5, 0.4243], ["Ga", 0.0, 0.8333, 0.4243], ["Ga", 1.0, 0.3333, 0.4243], ["N", 0.0, 0.5, 0.4109], ["N", 0.1667, 0.8333, 0.4109], ["N", 0.0, 0.0, 0.4109], ["N", 0.1667, 0.3333, 0.4109], ["N", 0.3333, 0.6667, 0.4109], ["N", 0.3333, 0.1667, 0.4109], ["N", 0.5, 0.5, 0.4109], ["N", 0.6667, 0.8333, 0.4109], ["N", 0.5, 0.0, 0.4109], ["N", 0.6667, 0.3333, 0.4109], ["N", 0.8333, 0.6667, 0.4109], ["N", 0.8333, 0.1667, 0.4109], ["Ga", 0.0, 0.5, 0.37], ["Ga", 0.1667, 0.8333, 0.37], ["Ga", 0.0, 0.0, 0.37], ["Ga", 0.1667, 0.3333, 0.37], ["Ga", 0.3333, 0.6667, 0.37], ["Ga", 0.3333, 0.1667, 0.37], ["Ga", 0.5, 0.5, 0.37], ["Ga", 0.6667, 0.8333, 0.37], ["Ga", 0.5, 0.0, 0.37], ["Ga", 0.6667, 0.3333, 0.37], ["Ga", 0.8333, 0.6667, 0.37], ["Ga", 0.8333, 0.1667, 0.37], ["N", 0.1667, 0.6667, 0.3566], ["N", 0.3333, 1.0, 0.3566], ["N", 0.1667, 0.1667, 0.3566], ["N", 0.3333, 0.5, 0.3566], ["N", 0.5, 0.8333, 0.3566], ["N", 0.5, 0.3333, 0.3566], ["N", 0.6667, 0.6667, 0.3566], ["N", 0.8333, 1.0, 0.3566], ["N", 0.6667, 0.1667, 0.3566], ["N", 0.8333, 0.5, 0.3566], ["N", 0.0, 0.8333, 0.3566], ["N", 1.0, 0.3333, 0.3566], ["H", 0.3333, 1.0, 0.3352], ["H", 0.1667, 0.1667, 0.3352], ["H", 0.3333, 0.5, 0.3352], ["H", 0.5, 0.8333, 0.3352], ["H", 0.6667, 0.6667, 0.3352], ["H", 0.6667, 0.1667, 0.3352], ["H", 0.8333, 0.5, 0.3352], ["H", 0.0, 0.8333, 0.3352], ["H", 1.0, 0.3333, 0.3352], ["Ga", 0.0069, 0.5056, 0.0], ["Ga", 0.173, 0.8399, 0.0003], ["Ga", 0.0041, 0.0022, 0.0022], ["Ga", 0.1683, 0.3347, 0.0021], ["Ga", 0.3403, 0.6676, 0.9985], ["Ga", 0.3406, 0.1719, 0.0025], ["Ga", 0.5049, 0.5023, 0.0022], ["Ga", 0.6695, 0.8344, 0.0006], ["Ga", 0.5031, 0.9999, 0.9987], ["Ga", 0.6705, 0.3348, 0.9994], ["Ga", 0.839, 0.6715, 0.9991], ["Ga", 0.8339, 0.1691, 0.998], ["N", 0.1749, 0.6714, 0.0128], ["N", 0.3404, 0.0054, 0.0138], ["N", 0.1702, 0.1682, 0.0143], ["N", 0.3356, 0.4996, 0.0138], ["N", 0.504, 0.8347, 0.0133], ["N", 0.5066, 0.3374, 0.0146], ["N", 0.6721, 0.6695, 0.014], ["N", 0.8356, 0.0035, 0.0126], ["N", 0.6689, 0.1674, 0.0126], ["N", 0.8373, 0.5034, 0.0122], ["N", 0.0046, 0.8361, 0.0142], ["N", 0.0003, 0.3344, 0.0135], ["Ga", 0.1682, 0.6672, 0.0539], ["Ga", 0.3346, 0.0003, 0.0545], ["Ga", 0.1672, 0.1668, 0.0551], ["Ga", 0.3336, 0.5005, 0.0546], ["Ga", 0.5002, 0.8335, 0.0541], ["Ga", 0.5014, 0.334, 0.055], ["Ga", 0.6681, 0.6674, 0.0546], ["Ga", 0.8332, 0.0009, 0.0541], ["Ga", 0.6668, 0.1665, 0.0537], ["Ga", 0.8338, 0.5005, 0.0538], ["Ga", 0.0006, 0.8331, 0.0547], ["Ga", 0.9991, 0.3331, 0.0543], ["N", 0.0, 0.5, 0.0678], ["N", 0.1667, 0.8333, 0.0678], ["N", 0.0, 0.0, 0.0678], ["N", 0.1667, 0.3333, 0.0678], ["N", 0.3333, 0.6667, 0.0678], ["N", 0.3333, 0.1667, 0.0678], ["N", 0.5, 0.5, 0.0678], ["N", 0.6667, 0.8333, 0.0678], ["N", 0.5, 0.0, 0.0678], ["N", 0.6667, 0.3333, 0.0678], ["N", 0.8333, 0.6667, 0.0678], ["N", 0.8333, 0.1667, 0.0678], ["Ga", 0.0, 0.5, 0.1088], ["Ga", 0.1667, 0.8333, 0.1088], ["Ga", 0.0, 0.0, 0.1088], ["Ga", 0.1667, 0.3333, 0.1088], ["Ga", 0.3333, 0.6667, 0.1088], ["Ga", 0.3333, 0.1667, 0.1088], ["Ga", 0.5, 0.5, 0.1088], ["Ga", 0.6667, 0.8333, 0.1088], ["Ga", 0.5, 0.0, 0.1088], ["Ga", 0.6667, 0.3333, 0.1088], ["Ga", 0.8333, 0.6667, 0.1088], ["Ga", 0.8333, 0.1667, 0.1088], ["N", 0.1667, 0.6667, 0.1222], ["N", 0.3333, 1.0, 0.1222], ["N", 0.1667, 0.1667, 0.1222], ["N", 0.3333, 0.5, 0.1222], ["N", 0.5, 0.8333, 0.1222], ["N", 0.5, 0.3333, 0.1222], ["N", 0.6667, 0.6667, 0.1222], ["N", 0.8333, 1.0, 0.1222], ["N", 0.6667, 0.1667, 0.1222], ["N", 0.8333, 0.5, 0.1222], ["N", 0.0, 0.8333, 0.1222], ["N", 1.0, 0.3333, 0.1222], ["Ga", 0.1667, 0.6667, 0.1631], ["Ga", 0.3333, 1.0, 0.1631], ["Ga", 0.1667, 0.1667, 0.1631], ["Ga", 0.3333, 0.5, 0.1631], ["Ga", 0.5, 0.8333, 0.1631], ["Ga", 0.5, 0.3333, 0.1631], ["Ga", 0.6667, 0.6667, 0.1631], ["Ga", 0.8333, 1.0, 0.1631], ["Ga", 0.6667, 0.1667, 0.1631], ["Ga", 0.8333, 0.5, 0.1631], ["Ga", 0.0, 0.8333, 0.1631], ["Ga", 1.0, 0.3333, 0.1631], ["N", 0.0, 0.5, 0.1765], ["N", 0.1667, 0.8333, 0.1765], ["N", 0.0, 0.0, 0.1765], ["N", 0.1667, 0.3333, 0.1765], ["N", 0.3333, 0.6667, 0.1765], ["N", 0.3333, 0.1667, 0.1765], ["N", 0.5, 0.5, 0.1765], ["N", 0.6667, 0.8333, 0.1765], ["N", 0.5, 0.0, 0.1765], ["N", 0.6667, 0.3333, 0.1765], ["N", 0.8333, 0.6667, 0.1765], ["N", 0.8333, 0.1667, 0.1765], ["Ga", 0.0, 0.5, 0.2175], ["Ga", 0.1667, 0.8333, 0.2175], ["Ga", 0.0, 0.0, 0.2175], ["Ga", 0.1667, 0.3333, 0.2175], ["Ga", 0.3333, 0.6667, 0.2175], ["Ga", 0.3333, 0.1667, 0.2175], ["Ga", 0.5, 0.5, 0.2175], ["Ga", 0.6667, 0.8333, 0.2175], ["Ga", 0.5, 0.0, 0.2175], ["Ga", 0.6667, 0.3333, 0.2175], ["Ga", 0.8333, 0.6667, 0.2175], ["Ga", 0.8333, 0.1667, 0.2175], ["N", 0.1667, 0.6667, 0.2309], ["N", 0.3333, 1.0, 0.2309], ["N", 0.1667, 0.1667, 0.2309], ["N", 0.3333, 0.5, 0.2309], ["N", 0.5, 0.8333, 0.2309], ["N", 0.5, 0.3333, 0.2309], ["N", 0.6667, 0.6667, 0.2309], ["N", 0.8333, 1.0, 0.2309], ["N", 0.6667, 0.1667, 0.2309], ["N", 0.8333, 0.5, 0.2309], ["N", 0.0, 0.8333, 0.2309], ["N", 1.0, 0.3333, 0.2309], ["H", 0.3333, 1.0, 0.2523], ["H", 0.1667, 0.1667, 0.2523], ["H", 0.3333, 0.5, 0.2523], ["H", 0.5, 0.8333, 0.2523], ["H", 0.6667, 0.6667, 0.2523], ["H", 0.6667, 0.1667, 0.2523], ["H", 0.8333, 0.5, 0.2523], ["H", 0.0, 0.8333, 0.2523], ["H", 1.0, 0.3333, 0.2523], ["O", 0.1079, 0.2274, 0.767], ["Al", 0.93, 0.5762, 0.6473], ["Al", 0.4939, 0.3328, 0.6393], ["O", 0.365, 0.6809, 0.6243], ["Al", 0.0084, 0.8727, 0.6439], ["Al", 0.359, 0.687, 0.846], ["O", 0.5268, 0.7529, 0.7242], ["O", 0.7744, 0.0918, 0.7479], ["O", 0.3482, 0.8378, 0.8439], ["Al", 0.0023, 0.3402, 0.9498], ["Ca", 0.0057, 0.4058, 0.8702], ["O", 0.9094, 0.3442, 0.8257], ["O", 0.1387, 0.3045, 0.9629], ["O", 0.4603, 0.9612, 0.6246], ["O", 0.5239, 0.5081, 0.9626], ["O", 0.8178, 0.3896, 0.7484], ["O", 0.3834, 0.0552, 0.6706], ["Ca", 0.6732, 0.6238, 0.6645], ["O", 0.3798, 0.6573, 0.9616], ["Al", 0.1714, 0.1684, 0.9507], ["Al", 0.5507, 0.6154, 0.8791], ["O", 0.8228, 0.7426, 0.7694], ["Al", 0.6737, 0.6779, 0.7896], ["Al", 0.8269, 0.9837, 0.6424], ["O", 0.1887, 0.8602, 0.9627], ["O", 0.3652, 0.0212, 0.7233], ["O", 0.8431, 0.1492, 0.627], ["Ca", 0.9626, 0.1192, 0.9046], ["Ca", 0.6951, 0.3743, 0.7923], ["O", 0.5428, 0.749, 0.8587], ["Ca", 0.1635, 0.8334, 0.7038], ["O", 0.1214, 0.5256, 0.7604], ["O", 0.9749, 0.6707, 0.7297], ["O", 0.0374, 0.3534, 0.9146], ["Al", 0.8552, 0.7326, 0.7342], ["O", 0.7129, 0.625, 0.88], ["Al", 0.867, 0.7865, 0.8842], ["O", 0.4927, 0.6235, 0.9127], ["O", 0.4947, 0.9832, 0.9606], ["O", 0.0097, 0.0142, 0.962], ["Al", 0.5009, 0.8302, 0.6449], ["O", 0.9805, 0.9979, 0.6241], ["Ca", 0.0546, 0.2765, 0.6584], ["Ca", 0.3056, 0.1812, 0.6943], ["Al", 0.8559, 0.854, 0.9485], ["O", 0.638, 0.3237, 0.9614], ["O", 0.1105, 0.185, 0.6972], ["Al", 0.9896, 0.5185, 0.738], ["O", 0.4912, 0.4886, 0.627], ["O", 0.3543, 0.174, 0.6245], ["O", 0.2939, 0.1017, 0.7808], ["O", 0.2357, 0.5633, 0.8692], ["O", 0.5362, 0.929, 0.677], ["O", 0.2942, 0.3242, 0.8123], ["O", 0.6844, 0.8134, 0.9612], ["Ca", 0.3996, 0.0285, 0.82], ["Al", 0.3377, 0.0117, 0.6365], ["O", 0.8405, 0.1928, 0.9588], ["Al", 0.3971, 0.0524, 0.76], ["O", 0.7641, 0.0552, 0.8384], ["O", 0.4994, 0.3579, 0.6752], ["O", 0.382, 0.0317, 0.9165], ["O", 0.2709, 0.7, 0.7058], ["Al", 0.7121, 0.2045, 0.7424], ["Al", 0.3463, 0.1556, 0.9031], ["O", 0.8589, 0.8847, 0.9133], ["O", 0.4876, 0.6715, 0.6661], ["O", 0.1669, 0.8904, 0.6249], ["Al", 0.9384, 0.0687, 0.84], ["Ca", 0.238, 0.8633, 0.88], ["O", 0.0224, 0.499, 0.9617], ["Ca", 0.6104, 0.3717, 0.8669], ["O", 0.7535, 0.2617, 0.8787], ["Al", 0.4402, 0.4902, 0.8188], ["O", 0.8945, 0.6929, 0.627], ["Al", 0.1358, 0.5749, 0.6845], ["O", 0.6351, 0.3236, 0.6246], ["Al", 0.6905, 0.869, 0.84], ["Al", 0.3935, 0.6442, 0.6985], ["O", 0.0279, 0.2046, 0.8632], ["Al", 0.3489, 0.5296, 0.642], ["Ca", 0.1036, 0.3964, 0.7981], ["O", 0.3351, 0.1292, 0.8669], ["O", 0.4985, 0.3156, 0.9126], ["Ca", 0.637, 0.1687, 0.9297], ["O", 0.6125, 0.2265, 0.8285], ["O", 0.6605, 0.8648, 0.6265], ["O", 0.905, 0.9064, 0.7225], ["O", 0.0094, 0.7639, 0.8902], ["O", 0.9555, 0.4559, 0.6277], ["O", 0.8489, 0.8468, 0.664], ["O", 0.6505, 0.1786, 0.7057], ["Al", 0.5288, 0.6615, 0.9479], ["O", 0.0808, 0.6762, 0.6668], ["O", 0.3904, 0.9151, 0.7787], ["Ca", 0.6806, 0.407, 0.708], ["O", 0.4544, 0.4686, 0.857], ["Ca", 0.7496, 0.2606, 0.6539], ["O", 0.8673, 0.7114, 0.9612], ["O", 0.3771, 0.4915, 0.7173], ["O", 0.5701, 0.1979, 0.7612], ["O", 0.6871, 0.6111, 0.719], ["Ca", 0.2504, 0.2714, 0.8584], ["Al", 0.3347, 0.8986, 0.9417], ["O", 0.0394, 0.0739, 0.8121], ["O", 0.7898, 0.485, 0.6694], ["Ca", 0.369, 0.7132, 0.7684], ["Ca", 0.8882, 0.9993, 0.7704], ["O", 0.6155, 0.525, 0.8107], ["O", 0.2502, 0.7544, 0.9191], ["O", 0.6993, 0.8302, 0.8057], ["O", 0.3575, 0.5963, 0.8148], ["O", 0.2139, 0.3722, 0.6249], ["O", 0.0104, 0.4433, 0.7059], ["O", 0.5178, 0.6016, 0.7699], ["Ca", 0.7057, 0.954, 0.7098], ["Al", 0.7536, 0.2142, 0.8425], ["Ca", 0.2622, 0.565, 0.9163], ["Al", 0.1942, 0.1765, 0.7909], ["Al", 0.5363, 0.6037, 0.7341], ["Al", 0.4849, 0.0353, 0.6954], ["O", 0.8666, 0.0706, 0.6756], ["O", 0.8537, 0.8995, 0.8572], ["Ca", 0.026, 0.6827, 0.9345], ["Ca", 0.1443, 0.3525, 0.7284], ["Al", 0.9785, 0.0035, 0.6907], ["O", 0.23, 0.4985, 0.6712], ["Al", 0.5061, 0.3518, 0.9484], ["O", 0.1024, 0.9601, 0.6756], ["O", 0.3395, 0.215, 0.9639], ["O", 0.1935, 0.1633, 0.9146]]}, "structure_after_r2scan": {"lattice_angstrom": [[9.567, 5.524, 0.0], [-9.567, 5.524, 0.0], [0.0, 0.0, 47.76]], "sites_fractional": [["Ga", 0.993, 0.4905, 0.5899], ["Ga", 0.1637, 0.8363, 0.5875], ["Ga", 0.9984, 0.0017, 0.586], ["Ga", 0.1718, 0.3381, 0.588], ["Ga", 0.3325, 0.669, 0.5863], ["Ga", 0.332, 0.1689, 0.5853], ["Ga", 0.4986, 0.5011, 0.5873], ["Ga", 0.664, 0.8357, 0.5875], ["Ga", 0.4982, 0.9964, 0.5866], ["Ga", 0.6621, 0.3315, 0.5871], ["Ga", 0.8399, 0.6683, 0.5884], ["Ga", 0.8354, 0.1648, 0.5892], ["N", 0.1604, 0.6649, 0.576], ["N", 0.3328, 0.0006, 0.5734], ["N", 0.1654, 0.1685, 0.5738], ["N", 0.3358, 0.5043, 0.5731], ["N", 0.4996, 0.833, 0.5728], ["N", 0.4984, 0.3361, 0.573], ["N", 0.67, 0.6688, 0.5762], ["N", 0.8304, 0.9988, 0.5734], ["N", 0.6673, 0.1653, 0.575], ["N", 0.8312, 0.4987, 0.5746], ["N", 0.9992, 0.8349, 0.5733], ["N", 0.0009, 0.3314, 0.5747], ["Ga", 0.165, 0.6659, 0.534], ["Ga", 0.3333, 0.9998, 0.5329], ["Ga", 0.1663, 0.1673, 0.533], ["Ga", 0.3336, 0.5002, 0.5329], ["Ga", 0.5002, 0.8334, 0.5326], ["Ga", 0.5002, 0.3341, 0.5327], ["Ga", 0.6676, 0.6672, 0.534], ["Ga", 0.8326, 0.0002, 0.5331], ["Ga", 0.6673, 0.1664, 0.5337], ["Ga", 0.8334, 0.5001, 0.5337], ["Ga", 0.9998, 0.8334, 0.5329], ["Ga", 0.0, 0.333, 0.5338], ["N", 0.0, 0.5, 0.5197], ["N", 0.1667, 0.8333, 0.5197], ["N", 0.0, 0.0, 0.5197], ["N", 0.1667, 0.3333, 0.5197], ["N", 0.3333, 0.6667, 0.5197], ["N", 0.3333, 0.1667, 0.5197], ["N", 0.5, 0.5, 0.5197], ["N", 0.6667, 0.8333, 0.5197], ["N", 0.5, 0.0, 0.5197], ["N", 0.6667, 0.3333, 0.5197], ["N", 0.8333, 0.6667, 0.5197], ["N", 0.8333, 0.1667, 0.5197], ["Ga", 0.0, 0.5, 0.4787], ["Ga", 0.1667, 0.8333, 0.4787], ["Ga", 0.0, 0.0, 0.4787], ["Ga", 0.1667, 0.3333, 0.4787], ["Ga", 0.3333, 0.6667, 0.4787], ["Ga", 0.3333, 0.1667, 0.4787], ["Ga", 0.5, 0.5, 0.4787], ["Ga", 0.6667, 0.8333, 0.4787], ["Ga", 0.5, 0.0, 0.4787], ["Ga", 0.6667, 0.3333, 0.4787], ["Ga", 0.8333, 0.6667, 0.4787], ["Ga", 0.8333, 0.1667, 0.4787], ["N", 0.1667, 0.6667, 0.4653], ["N", 0.3333, 1.0, 0.4653], ["N", 0.1667, 0.1667, 0.4653], ["N", 0.3333, 0.5, 0.4653], ["N", 0.5, 0.8333, 0.4653], ["N", 0.5, 0.3333, 0.4653], ["N", 0.6667, 0.6667, 0.4653], ["N", 0.8333, 1.0, 0.4653], ["N", 0.6667, 0.1667, 0.4653], ["N", 0.8333, 0.5, 0.4653], ["N", 0.0, 0.8333, 0.4653], ["N", 1.0, 0.3333, 0.4653], ["Ga", 0.1667, 0.6667, 0.4243], ["Ga", 0.3333, 1.0, 0.4243], ["Ga", 0.1667, 0.1667, 0.4243], ["Ga", 0.3333, 0.5, 0.4243], ["Ga", 0.5, 0.8333, 0.4243], ["Ga", 0.5, 0.3333, 0.4243], ["Ga", 0.6667, 0.6667, 0.4243], ["Ga", 0.8333, 1.0, 0.4243], ["Ga", 0.6667, 0.1667, 0.4243], ["Ga", 0.8333, 0.5, 0.4243], ["Ga", 0.0, 0.8333, 0.4243], ["Ga", 1.0, 0.3333, 0.4243], ["N", 0.0, 0.5, 0.4109], ["N", 0.1667, 0.8333, 0.4109], ["N", 0.0, 0.0, 0.4109], ["N", 0.1667, 0.3333, 0.4109], ["N", 0.3333, 0.6667, 0.4109], ["N", 0.3333, 0.1667, 0.4109], ["N", 0.5, 0.5, 0.4109], ["N", 0.6667, 0.8333, 0.4109], ["N", 0.5, 0.0, 0.4109], ["N", 0.6667, 0.3333, 0.4109], ["N", 0.8333, 0.6667, 0.4109], ["N", 0.8333, 0.1667, 0.4109], ["Ga", 0.0, 0.5, 0.37], ["Ga", 0.1667, 0.8333, 0.37], ["Ga", 0.0, 0.0, 0.37], ["Ga", 0.1667, 0.3333, 0.37], ["Ga", 0.3333, 0.6667, 0.37], ["Ga", 0.3333, 0.1667, 0.37], ["Ga", 0.5, 0.5, 0.37], ["Ga", 0.6667, 0.8333, 0.37], ["Ga", 0.5, 0.0, 0.37], ["Ga", 0.6667, 0.3333, 0.37], ["Ga", 0.8333, 0.6667, 0.37], ["Ga", 0.8333, 0.1667, 0.37], ["N", 0.1667, 0.6667, 0.3566], ["N", 0.3333, 1.0, 0.3566], ["N", 0.1667, 0.1667, 0.3566], ["N", 0.3333, 0.5, 0.3566], ["N", 0.5, 0.8333, 0.3566], ["N", 0.5, 0.3333, 0.3566], ["N", 0.6667, 0.6667, 0.3566], ["N", 0.8333, 1.0, 0.3566], ["N", 0.6667, 0.1667, 0.3566], ["N", 0.8333, 0.5, 0.3566], ["N", 0.0, 0.8333, 0.3566], ["N", 1.0, 0.3333, 0.3566], ["H", 0.3333, 1.0, 0.3352], ["H", 0.1667, 0.1667, 0.3352], ["H", 0.3333, 0.5, 0.3352], ["H", 0.5, 0.8333, 0.3352], ["H", 0.6667, 0.6667, 0.3352], ["H", 0.6667, 0.1667, 0.3352], ["H", 0.8333, 0.5, 0.3352], ["H", 0.0, 0.8333, 0.3352], ["H", 1.0, 0.3333, 0.3352], ["Ga", 0.0035, 0.5022, 0.9998], ["Ga", 0.1693, 0.8369, 0.0002], ["Ga", 0.9999, 0.9987, 0.0019], ["Ga", 0.1651, 0.3318, 0.0016], ["Ga", 0.3368, 0.6646, 0.9985], ["Ga", 0.3365, 0.1684, 0.0021], ["Ga", 0.5017, 0.4988, 0.002], ["Ga", 0.6651, 0.8306, 0.0005], ["Ga", 0.4993, 0.9966, 0.9983], ["Ga", 0.6664, 0.331, 0.9989], ["Ga", 0.8355, 0.6681, 0.9993], ["Ga", 0.8297, 0.1652, 0.998], ["N", 0.1714, 0.6684, 0.0127], ["N", 0.3372, 0.0027, 0.0137], ["N", 0.1665, 0.1651, 0.0141], ["N", 0.3327, 0.4966, 0.0137], ["N", 0.5009, 0.8321, 0.0133], ["N", 0.5029, 0.334, 0.0144], ["N", 0.6686, 0.6662, 0.014], ["N", 0.8318, 0.9999, 0.0126], ["N", 0.6653, 0.1643, 0.0125], ["N", 0.8339, 0.4999, 0.0121], ["N", 0.0013, 0.8335, 0.0142], ["N", 0.9975, 0.3313, 0.0134], ["Ga", 0.1678, 0.6669, 0.0538], ["Ga", 0.3343, 0.0001, 0.0543], ["Ga", 0.1667, 0.1666, 0.0549], ["Ga", 0.3332, 0.5001, 0.0545], ["Ga", 0.4998, 0.8333, 0.054], ["Ga", 0.501, 0.3336, 0.0548], ["Ga", 0.6676, 0.667, 0.0546], ["Ga", 0.8326, 0.0005, 0.0541], ["Ga", 0.6662, 0.166, 0.0536], ["Ga", 0.8332, 0.5, 0.0536], ["Ga", 0.0002, 0.8329, 0.0546], ["Ga", 0.9989, 0.3328, 0.0542], ["N", 0.0, 0.5, 0.0678], ["N", 0.1667, 0.8333, 0.0678], ["N", 0.0, 0.0, 0.0678], ["N", 0.1667, 0.3333, 0.0678], ["N", 0.3333, 0.6667, 0.0678], ["N", 0.3333, 0.1667, 0.0678], ["N", 0.5, 0.5, 0.0678], ["N", 0.6667, 0.8333, 0.0678], ["N", 0.5, 0.0, 0.0678], ["N", 0.6667, 0.3333, 0.0678], ["N", 0.8333, 0.6667, 0.0678], ["N", 0.8333, 0.1667, 0.0678], ["Ga", 0.0, 0.5, 0.1088], ["Ga", 0.1667, 0.8333, 0.1088], ["Ga", 0.0, 0.0, 0.1088], ["Ga", 0.1667, 0.3333, 0.1088], ["Ga", 0.3333, 0.6667, 0.1088], ["Ga", 0.3333, 0.1667, 0.1088], ["Ga", 0.5, 0.5, 0.1088], ["Ga", 0.6667, 0.8333, 0.1088], ["Ga", 0.5, 0.0, 0.1088], ["Ga", 0.6667, 0.3333, 0.1088], ["Ga", 0.8333, 0.6667, 0.1088], ["Ga", 0.8333, 0.1667, 0.1088], ["N", 0.1667, 0.6667, 0.1222], ["N", 0.3333, 1.0, 0.1222], ["N", 0.1667, 0.1667, 0.1222], ["N", 0.3333, 0.5, 0.1222], ["N", 0.5, 0.8333, 0.1222], ["N", 0.5, 0.3333, 0.1222], ["N", 0.6667, 0.6667, 0.1222], ["N", 0.8333, 1.0, 0.1222], ["N", 0.6667, 0.1667, 0.1222], ["N", 0.8333, 0.5, 0.1222], ["N", 0.0, 0.8333, 0.1222], ["N", 1.0, 0.3333, 0.1222], ["Ga", 0.1667, 0.6667, 0.1631], ["Ga", 0.3333, 1.0, 0.1631], ["Ga", 0.1667, 0.1667, 0.1631], ["Ga", 0.3333, 0.5, 0.1631], ["Ga", 0.5, 0.8333, 0.1631], ["Ga", 0.5, 0.3333, 0.1631], ["Ga", 0.6667, 0.6667, 0.1631], ["Ga", 0.8333, 1.0, 0.1631], ["Ga", 0.6667, 0.1667, 0.1631], ["Ga", 0.8333, 0.5, 0.1631], ["Ga", 0.0, 0.8333, 0.1631], ["Ga", 1.0, 0.3333, 0.1631], ["N", 0.0, 0.5, 0.1765], ["N", 0.1667, 0.8333, 0.1765], ["N", 0.0, 0.0, 0.1765], ["N", 0.1667, 0.3333, 0.1765], ["N", 0.3333, 0.6667, 0.1765], ["N", 0.3333, 0.1667, 0.1765], ["N", 0.5, 0.5, 0.1765], ["N", 0.6667, 0.8333, 0.1765], ["N", 0.5, 0.0, 0.1765], ["N", 0.6667, 0.3333, 0.1765], ["N", 0.8333, 0.6667, 0.1765], ["N", 0.8333, 0.1667, 0.1765], ["Ga", 0.0, 0.5, 0.2175], ["Ga", 0.1667, 0.8333, 0.2175], ["Ga", 0.0, 0.0, 0.2175], ["Ga", 0.1667, 0.3333, 0.2175], ["Ga", 0.3333, 0.6667, 0.2175], ["Ga", 0.3333, 0.1667, 0.2175], ["Ga", 0.5, 0.5, 0.2175], ["Ga", 0.6667, 0.8333, 0.2175], ["Ga", 0.5, 0.0, 0.2175], ["Ga", 0.6667, 0.3333, 0.2175], ["Ga", 0.8333, 0.6667, 0.2175], ["Ga", 0.8333, 0.1667, 0.2175], ["N", 0.1667, 0.6667, 0.2309], ["N", 0.3333, 1.0, 0.2309], ["N", 0.1667, 0.1667, 0.2309], ["N", 0.3333, 0.5, 0.2309], ["N", 0.5, 0.8333, 0.2309], ["N", 0.5, 0.3333, 0.2309], ["N", 0.6667, 0.6667, 0.2309], ["N", 0.8333, 1.0, 0.2309], ["N", 0.6667, 0.1667, 0.2309], ["N", 0.8333, 0.5, 0.2309], ["N", 0.0, 0.8333, 0.2309], ["N", 1.0, 0.3333, 0.2309], ["H", 0.3333, 1.0, 0.2523], ["H", 0.1667, 0.1667, 0.2523], ["H", 0.3333, 0.5, 0.2523], ["H", 0.5, 0.8333, 0.2523], ["H", 0.6667, 0.6667, 0.2523], ["H", 0.6667, 0.1667, 0.2523], ["H", 0.8333, 0.5, 0.2523], ["H", 0.0, 0.8333, 0.2523], ["H", 1.0, 0.3333, 0.2523], ["O", 0.0869, 0.2127, 0.7679], ["Al", 0.9204, 0.565, 0.6476], ["Al", 0.4877, 0.3275, 0.6398], ["O", 0.3607, 0.6749, 0.6243], ["Al", 0.0052, 0.864, 0.6444], ["Al", 0.3426, 0.6746, 0.8462], ["O", 0.518, 0.7414, 0.7243], ["O", 0.7581, 0.0752, 0.749], ["O", 0.334, 0.8261, 0.8432], ["Al", 0.9939, 0.3328, 0.9496], ["Ca", 0.9901, 0.3947, 0.8703], ["O", 0.8904, 0.3313, 0.8261], ["O", 0.1322, 0.299, 0.9625], ["O", 0.4563, 0.9564, 0.6246], ["O", 0.5167, 0.5009, 0.9624], ["O", 0.8057, 0.3742, 0.7494], ["O", 0.3978, 0.0721, 0.6695], ["Ca", 0.6635, 0.6142, 0.6666], ["O", 0.3733, 0.652, 0.9617], ["Al", 0.1626, 0.1617, 0.9503], ["Al", 0.535, 0.6007, 0.8791], ["O", 0.8089, 0.7284, 0.7705], ["Al", 0.659, 0.6631, 0.7905], ["Al", 0.8221, 0.9748, 0.6429], ["O", 0.1807, 0.8549, 0.9627], ["O", 0.3528, 0.0105, 0.7224], ["O", 0.839, 0.142, 0.6274], ["Ca", 0.9473, 0.108, 0.9049], ["Ca", 0.6838, 0.3612, 0.7931], ["O", 0.5254, 0.7343, 0.859], ["Ca", 0.1472, 0.8187, 0.7059], ["O", 0.1096, 0.5122, 0.7611], ["O", 0.9598, 0.6534, 0.7308], ["O", 0.0263, 0.3432, 0.9144], ["Al", 0.8431, 0.7188, 0.7355], ["O", 0.6978, 0.6118, 0.8797], ["Al", 0.852, 0.7731, 0.8841], ["O", 0.4807, 0.6125, 0.9128], ["O", 0.4867, 0.9768, 0.9603], ["O", 0.0012, 0.0078, 0.9617], ["Al", 0.4944, 0.8224, 0.6452], ["O", 0.975, 0.9883, 0.6243], ["Ca", 0.0474, 0.268, 0.6591], ["Ca", 0.2998, 0.1763, 0.6947], ["Al", 0.8478, 0.846, 0.9485], ["O", 0.6286, 0.3153, 0.9611], ["O", 0.1016, 0.1737, 0.6976], ["Al", 0.977, 0.503, 0.739], ["O", 0.4858, 0.4834, 0.627], ["O", 0.3483, 0.1704, 0.6242], ["O", 0.2743, 0.0874, 0.7793], ["O", 0.2177, 0.5579, 0.8697], ["O", 0.5232, 0.9178, 0.6773], ["O", 0.2808, 0.31, 0.8121], ["O", 0.6766, 0.8055, 0.9612], ["Ca", 0.3848, 0.0145, 0.8192], ["Al", 0.336, 0.0103, 0.6368], ["O", 0.8336, 0.1859, 0.9591], ["Al", 0.3819, 0.0406, 0.7595], ["O", 0.7467, 0.0413, 0.8387], ["O", 0.492, 0.3586, 0.6755], ["O", 0.3726, 0.0222, 0.9163], ["O", 0.2598, 0.6893, 0.7067], ["Al", 0.6983, 0.1898, 0.7435], ["Al", 0.3344, 0.1442, 0.9029], ["O", 0.8468, 0.873, 0.9133], ["O", 0.4789, 0.663, 0.6666], ["O", 0.1657, 0.8858, 0.6254], ["Al", 0.921, 0.0553, 0.8406], ["Ca", 0.2251, 0.85, 0.8797], ["O", 0.0153, 0.4923, 0.9615], ["Ca", 0.5928, 0.3583, 0.866], ["O", 0.7379, 0.2482, 0.8793], ["Al", 0.4236, 0.4757, 0.8195], ["O", 0.8922, 0.6861, 0.6269], ["Al", 0.1249, 0.5645, 0.6854], ["O", 0.6279, 0.3171, 0.6247], ["Al", 0.6731, 0.8549, 0.8403], ["Al", 0.3825, 0.6336, 0.6991], ["O", 0.011, 0.1926, 0.8634], ["Al", 0.3422, 0.5233, 0.6425], ["Ca", 0.0863, 0.3827, 0.7988], ["O", 0.3225, 0.1153, 0.8669], ["O", 0.4868, 0.3045, 0.9124], ["Ca", 0.6266, 0.1623, 0.928], ["O", 0.596, 0.2131, 0.829], ["O", 0.6553, 0.8587, 0.6268], ["O", 0.8981, 0.8923, 0.723], ["O", 0.9957, 0.7524, 0.8902], ["O", 0.9475, 0.4481, 0.6273], ["O", 0.8456, 0.8383, 0.6643], ["O", 0.6415, 0.166, 0.7066], ["Al", 0.5202, 0.6535, 0.9477], ["O", 0.0688, 0.6653, 0.6678], ["O", 0.3737, 0.9019, 0.7778], ["Ca", 0.6739, 0.3967, 0.7087], ["O", 0.4342, 0.4522, 0.8577], ["Ca", 0.7351, 0.2455, 0.6543], ["O", 0.8605, 0.7047, 0.9614], ["O", 0.3648, 0.4801, 0.7178], ["O", 0.5553, 0.1847, 0.7616], ["O", 0.6757, 0.598, 0.7199], ["Ca", 0.231, 0.2496, 0.8577], ["Al", 0.3261, 0.8911, 0.9416], ["O", 0.0265, 0.0615, 0.8134], ["O", 0.7804, 0.4727, 0.6695], ["Ca", 0.3546, 0.6992, 0.7691], ["Ca", 0.8723, 0.984, 0.7714], ["O", 0.5996, 0.5109, 0.8119], ["O", 0.2399, 0.746, 0.9194], ["O", 0.6816, 0.8153, 0.8061], ["O", 0.3398, 0.5805, 0.8154], ["O", 0.2076, 0.3673, 0.6252], ["O", 0.0003, 0.4313, 0.7066], ["O", 0.5045, 0.5878, 0.7705], ["Ca", 0.6946, 0.9451, 0.7102], ["Al", 0.7363, 0.2, 0.8431], ["Ca", 0.2507, 0.556, 0.9163], ["Al", 0.1776, 0.1631, 0.7909], ["Al", 0.524, 0.5912, 0.7348], ["Al", 0.4758, 0.0273, 0.6955], ["O", 0.858, 0.0591, 0.6762], ["O", 0.8365, 0.8861, 0.8575], ["Ca", 0.0171, 0.6754, 0.9342], ["Ca", 0.1321, 0.3386, 0.7293], ["Al", 0.971, 0.9912, 0.6913], ["O", 0.2215, 0.4918, 0.6715], ["Al", 0.4969, 0.3436, 0.9481], ["O", 0.1, 0.9517, 0.6761], ["O", 0.3308, 0.208, 0.9636], ["O", 0.1821, 0.1533, 0.9142]]}, "definitions": "The barrier for holes is the channel's valence edge less the insulator's, and that for electrons is the insulator's conduction edge less the channel's. By our own rule, the glass's valence edge passes over one filled level for every 20 anions, which in oxides usually puts it 0.2 to 0.7 eV under the highest, and with nitrogen can put it further. Its conduction edge passes over up to as many empty levels that are spread over fewer than ten atoms.", "run_times": ["r²SCAN and HSE06 on the channel's crystal (4 atoms): 11 s on 16 vCPUs (Intel Xeon).", "melt, quench and vibrations of the glass with PET-MAD, 6 runs (115 atoms): 2,714 to 8,484 s each on 4 vCPUs (AMD EPYC).", "r²SCAN relaxation of the glass in the DFT code, 6 runs (115 atoms): 103 to 380 s each on 16 vCPUs (AMD EPYC, Intel Xeon).", "levels of the glass in the DFT code, once with HSE06 and twice with dielectric-dependent PBE0, 6 runs (115 atoms): 197 to 491 s each on 16 vCPUs (AMD EPYC, Intel Xeon).", "melt and quench of the insulator on the channel with PET-MAD, 10 runs (299 atoms): 815 to 3,025 s each on 16 vCPUs (AMD EPYC, Intel Xeon).", "r²SCAN relaxation of the stack in the DFT code, 10 runs (389 atoms): 316 to 1,166 s each on 16 vCPUs (AMD EPYC, Intel Xeon)."]}